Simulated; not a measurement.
{"film": "amorphous Al₂SiO₅", "guest": "Ba", "method": "Plane-wave PAW DFT in our DFT code, at Γ, in fixed periodic cells with one added atom of the guest. Many starts were proposed by a learned potential, and r²SCAN found every structure here, with a cutoff of 330 eV, coarse grids and a held total spin. Energies are single points at those structures, with a free spin and the program's search for lower electronic states, in r²SCAN, r²SCAN+rVV10 and PBEsol at 570 eV, and in HSE06 and DD-PBE0 at 510 eV. (The cutoffs are smooth, and the program's warnings quote their upper ends, 10% higher.) Another method may prefer another site, spin or path than r²SCAN's. DD-PBE0 is PBE0 with 1/ε∞ of exact exchange, here 0.39. A full shell with a wide gap was tested for a magnetic state only in r²SCAN. There is no spin–orbit coupling, and no thermal or zero-point term. A cell's highest filled and lowest empty Kohn–Sham levels are given where they lie at the guest, shifted for its images, which can put them outside the gap.", "cells": "The film is modelled by 6 periodic cells, with no surface, which were chosen from 8 for a low energy, a wide gap and few dangling bonds. First the learned potential PET-MAD-S 1.6 quenched them from the melt at a median rate of about 70 K/ps, with springs to keep hot anions from pairing. r²SCAN, in an earlier build of our DFT code, then aged each by keeping whichever of over 100 local disturbances lowered it, and r²SCAN+rVV10 relaxed it to zero stress. This record uses 2 of them.", "check_against_measurements": "We found no measured energy of solution or charge level to check these against. Ten ions' bonds in silica, two silicate glasses and As₂Se₃ were a mean of 3.7% from those in X-ray absorption, and mostly too long, which missed our mark of 3%. The measured ions have compensating charges nearby, which these lack, and six are in a glass of another composition.", "known_errors": "Cells scatter by a median 0.14 eV, and in 10 trials another seed's first search moved the stablest energy by a mean of 0.15 eV (each about 6% of a typical one), and at worst by 0.65 eV. In cells four times as large, 9 energies at charge +1 moved by a mean of 0.02 eV (about 1%), 16 at +2 by 0.10 eV (2%), and 10 at higher charges by 0.25 eV (5%), and at worst by 0.53 eV. About a tenth of charged sites have a potential that is centred away from the guest, and can be further off. VASP's r²SCAN, at the same structures, differed from 21 energies of solution by a mean of 0.04 eV (1.5%). A search twice as hard found a site over 0.1 eV lower for 16 of 81 charges, and ended that much higher for 3. Real films have rarer and deeper sites, and other defects, than a few small cells do, and their density may differ.", "film_alone": {"atoms_in_a_cell": {"Al": 28, "O": 70, "Si": 14}, "density_g_per_cm3": 2.85, "r²SCAN_permittivity_at_Γ_as_a_median_of_three_cells": {"static": 6.53, "optical": 2.55}, "gap_at_Γ_eV": {"r²SCAN": 4.64, "r²SCAN+rVV10": 4.55, "PBEsol": 3.92, "HSE06": 5.75, "DD-PBE0": 7.94}}, "definitions": "An energy of solution is that of moving one atom from its own crystal (bcc Ba, relaxed in each semilocal method on a dense mesh), or from the vacuum, to the lowest site found in a cell. Any electrons go to or from the middle of that method's gap. A real contact sets another Fermi level, and each eV higher adds the charge × 1 eV, so a negative energy needn't mean that the metal dissolves. A charge is the whole cell's, and needn't be the guest's oxidation state. Its images are corrected by Kumagai and Oba's scheme. Charges from 0 to +2 were tried. A learned potential relaxed over 100 starts in a cell, in its voids and its bonds, and at each charge r²SCAN relaxed the lowest few and some others. In cell 1 r²SCAN also started from low sites found there for Sr and Ca. In cell 2 r²SCAN also started from low sites found there for Ca and Tl. The guest replaces no atom, so a slow reaction with the film could end lower. A charge has values only if r²SCAN leaves no loose electron, hole or spin in the film in at least half of the cells, though the film's own bonds may take up or give a pair of electrons. A level under 0 or over the gap lies in a band. Two of the film's atoms count as bonded up to 0.33 Å over their covalent radii's sum, unless both are Si, Ge, B or P and they share two or more N, O or C neighbours. A bond is listed as broken or made only if their distance also changes by over 0.5 Å, and a metal's contacts with metals, Si or Ge aren't listed.", "stablest_charge_at_mid-gap": {"r²SCAN": "+2", "r²SCAN+rVV10": "+2", "PBEsol": "+2", "HSE06": "+2", "DD-PBE0": "+2"}, "its_mean_energy_of_solution_eV": {"from_its_crystal": {"r²SCAN": -3.59, "r²SCAN+rVV10": -3.98, "PBEsol": -3.52}, "from_the_free_atom": {"r²SCAN": -5.6, "r²SCAN+rVV10": -6.17, "PBEsol": -5.64, "HSE06": -5.6, "DD-PBE0": -6.26}}, "references'_moments_μB": {"an_atom_of_its_crystal": {"r²SCAN": 0.0, "r²SCAN+rVV10": 0.1, "PBEsol": 0.0}}, "mean_charge_levels_over_the_valence_edge_eV": {"r²SCAN": {"+2/0": 3.36}, "r²SCAN+rVV10": {"+2/0": 3.34}, "PBEsol": {"+2/0": 2.98}, "HSE06": {"+2/0": 4.24}, "DD-PBE0": {"+2/0": 5.62}}, "methods_agree_on": {"the_stablest_charge": true, "the_sign_from_its_crystal": true, "the_sign_from_the_free_atom": true}, "by_charge": {"0": {"mean_from_its_crystal_eV": {"r²SCAN": -1.5, "r²SCAN+rVV10": -1.85, "PBEsol": -1.49}, "mean_from_the_free_atom_eV": {"r²SCAN": -3.51, "r²SCAN+rVV10": -4.04, "PBEsol": -3.61, "HSE06": -2.87, "DD-PBE0": -2.96}, "r²SCAN_lowest_sites": {"cell 1": {"from_its_crystal_eV": -1.37, "film's_bonds_changed": {"broken": {"Al–O": 6, "Si–O": 1}, "made": {"Al–O": 4, "Si–O": 1}}, "neighbours_Å": "O 2.52, O 2.56, O 2.73, O 2.75, O 2.78, O 2.82, O 2.91", "guest's_Bader_charge_e": 1.66, "cell's_moment_μB": 0, "atoms_within_3.6_Å_of_the_guest_xyz": "O 0.71 -1.87 -1.54; O -0.76 2.43 0.25; O -2.22 0.00 1.59; O 0.19 -1.05 2.54; O 2.39 1.35 -0.43; O 2.01 0.56 1.90; O -1.54 -0.91 -2.29; Si -0.24 -1.70 -2.87; Si 2.60 1.89 1.11; Si 1.17 0.14 3.19; O -0.99 2.09 -2.57; Si -1.40 2.93 -1.20; Al -2.77 -1.66 1.39; O -2.74 -2.30 -0.21"}, "cell 2": {"from_its_crystal_eV": -1.62, "film's_bonds_changed": {"broken": {"Al–O": 1, "Si–O": 1}}, "neighbours_Å": "O 2.40, O 2.68, O 2.74, O 2.79, O 2.80, O 2.81, O 2.90, O 2.94, O 3.19, O 3.20", "guest's_Bader_charge_e": 1.61, "cell's_moment_μB": 0, "atoms_within_3.6_Å_of_the_guest_xyz": "O -0.14 -1.56 1.81; O -2.17 -1.00 -1.23; O 2.21 -0.03 1.62; O 1.46 2.29 0.65; O -1.13 2.43 0.81; O 0.26 -1.28 -2.49; O 1.17 -2.62 -0.38; O 1.01 1.32 -2.43; Si 2.74 1.24 0.77; O 3.00 0.78 -0.74; O -3.02 -0.13 1.05; Al 0.19 -3.10 1.10; Si 0.34 0.18 -3.32; Si 0.18 3.32 0.53; Si -3.33 -0.12 -0.56; O -3.05 1.49 -0.68; Si 1.20 -2.62 -1.98; Al -2.75 1.79 1.24; Al -0.11 -0.95 3.43"}}}, "+2": {"mean_from_its_crystal_eV": {"r²SCAN": -3.59, "r²SCAN+rVV10": -3.98, "PBEsol": -3.52}, "mean_from_the_free_atom_eV": {"r²SCAN": -5.6, "r²SCAN+rVV10": -6.17, "PBEsol": -5.64, "HSE06": -5.6, "DD-PBE0": -6.26}, "r²SCAN_lowest_sites": {"cell 1": {"from_its_crystal_eV": -3.21, "charge_correction_in_that_eV": 1.39, "film's_bonds_changed": {"broken": {"Al–O": 1}}, "neighbours_Å": "O 2.51, O 2.58, O 2.65, O 2.66, O 2.69, O 2.80, O 2.95", "guest's_Bader_charge_e": 1.67, "cell's_moment_μB": 0, "atoms_within_3.6_Å_of_the_guest_xyz": "O 0.51 -1.93 -1.51; O 0.25 -0.84 2.43; O -0.82 2.52 0.08; O 2.36 1.07 -0.62; O -2.23 0.16 1.48; O -1.67 -0.71 -2.13; O 2.18 0.67 1.87; Si -0.46 -1.59 -2.78; Si 2.75 1.75 0.79; Si 1.20 0.38 3.12; Al -2.86 -1.47 1.35; O 1.72 3.00 1.00"}, "cell 2": {"from_its_crystal_eV": -3.97, "charge_correction_in_that_eV": 1.24, "film's_bonds_changed": {"broken": {"Al–O": 1, "Si–O": 1}, "made": {"Si–O": 1}}, "neighbours_Å": "O 2.60, O 2.62, O 2.76, O 2.77, O 2.77, O 2.88, O 2.91, O 3.01, O 3.03", "guest's_Bader_charge_e": 1.65, "cell's_moment_μB": 0, "atoms_within_3.6_Å_of_the_guest_xyz": "O -2.25 -0.96 -0.89; O -0.06 -1.57 -2.09; O 0.21 -1.56 2.27; O 0.91 1.48 -2.16; O 2.03 0.12 1.88; O -1.21 2.38 1.10; O 1.39 2.41 0.86; O 1.06 -2.81 -0.03; O 2.88 0.80 -0.47; Si 2.64 1.34 1.02; Si 0.94 -2.77 -1.65; Al -1.79 -1.35 -2.55; O -1.41 0.44 -3.08; Si 0.05 3.33 0.78; Si -3.44 -0.10 -0.28; Si 1.79 -1.21 2.73; O -3.22 -0.12 1.36; Al 0.11 -3.19 1.42; O -3.15 1.51 -0.37"}}}}, "charges_with_no_value": {"+1": "In r²SCAN an electron lies in the film, away from the guest, in most or all of the cells."}, "run_times": ["the guest's starting places, by geometry alone, 2 runs: 5 to 7 s each on 4 vCPUs (AMD EPYC 9755).", "relaxations with a learned potential, and not DFT, 12 runs (113 atoms): 6 to 29 s each on one shared H100.", "relaxations at each charge, in r²SCAN at the searches' cutoff, in our DFT code, 2 runs (113 atoms): 46 s each on one H100.", "relaxations at each charge, in r²SCAN at the searches' cutoff, in our DFT code, 4 runs (113 atoms): 49 to 112 s each on 4 vCPUs (AMD EPYC 9755).", "single points in r²SCAN, then r²SCAN+rVV10, then PBEsol, with the search for lower states, in our DFT code, 6 runs (112 to 113 atoms): 40 to 102 s each on 8 vCPUs (AMD EPYC, AMD EPYC 9755).", "single points in HSE06, then DD-PBE0, with the search for lower states, in our DFT code, 2 runs (112 atoms): 13 to 15 s each on one H200.", "relaxations of the film with the guest taken out, in r²SCAN at the searches' cutoff, in our DFT code, 2 runs (112 atoms): 184 to 207 s each on 4 vCPUs (AMD EPYC 9755).", "single points in r²SCAN, with the search for lower states, in our DFT code (112 atoms): 51 s on 8 vCPUs (AMD EPYC 9755).", "single points in HSE06, then DD-PBE0, with the search for lower states, in our DFT code, 4 runs (113 atoms): 14 to 20 s each on one H100.", "the free atom in r²SCAN, in our DFT code (1 atoms): 441 s on 8 vCPUs (AMD EPYC).", "the free atom in r²SCAN+rVV10, in our DFT code (1 atoms): 303 s on 8 vCPUs (AMD EPYC).", "the free atom in PBEsol, in our DFT code (1 atoms): 15 s on 8 vCPUs (AMD EPYC).", "the free atom in HSE06, in our DFT code (1 atoms): 33 s on 8 vCPUs (AMD EPYC).", "the free atom in DD-PBE0, in our DFT code (1 atoms): 75 s on 8 vCPUs (AMD EPYC 9755).", "the guest's own crystal, relaxed in r²SCAN, in our DFT code (1 atoms): 53 s on 8 vCPUs (AMD EPYC).", "the guest's own crystal, relaxed in r²SCAN+rVV10, in our DFT code (1 atoms): 241 s on 8 vCPUs (AMD EPYC).", "the guest's own crystal, relaxed in PBEsol, in our DFT code (1 atoms): 17 s on 8 vCPUs (AMD EPYC)."]}